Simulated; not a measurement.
{"formula": "Cr2GaC", "space_group": "P6_3/mmc", "property": "core-level shift in X-ray photoemission", "of": {"line": "Ga 2p", "reference": "gallium, in space group 64"}, "method": {"name": "r²SCAN without spin–orbit coupling, with a core electron lifted to the Fermi level on one atom in a supercell of 72 atoms, and the valence electrons relaxed (ΔSCF). Our own script subtracts the reference crystal's result", "program": "VASP 6.6.1", "known_error": "Our only tests on magnets were ten lines of Fe, Co, Ni, NiO, Co₃Sn₂S₂, CuBi₂O₄ and VN (to which r²SCAN gives moments), of which divalent Cu's lay 1.5 eV below the measured one, and the others from 0.7 below to 0.4 above, while in ionic oxides without moments most lines were about 1 eV too high."}, "notes": ["A positive shift is a higher binding energy than the reference's. The initial-state part is from the level's depth in the ground state, and the screening part is positive where the hole is screened less well than in the reference. Satellites, vibrations and surfaces are left out.", "The level's depth is from the crystal's own cell, and the screening part from two runs of the supercell with the same settings, with the hole and without. There the hole's atom is a species of its own, and the others may have softer PAW files.", "The reference was calculated at its measured structure.", "The remaining notes are on the crystal's structure and ground state.", "r²SCAN can give a metal moments that are too large, or that the real one lacks, and can choose the wrong order."], "values": {"binding_energy_from_the_fermi_level_eV": 1116.23, "binding_energy_shift_eV": -0.17, "initial_state_part_eV": -0.27, "screening_part_eV": 0.1, "counted_from": "the Fermi level", "reference_counted_from": "the Fermi level"}, "structure": {"cell": {"a": 2.963, "c": 12.474}, "sites": [["Cr", "4f", "1/3", "2/3", 0.5834], ["Ga", "2c", "1/3", "2/3", 0.25], ["C", "2a", 0, 0, 0]], "relaxed_in": "r²SCAN", "starting_structure": "a calculated one from the Materials Project"}, "ground_state": {"method": "r²SCAN", "program": "our DFT code", "energy_above_hull_meV_per_atom": 0, "magnetic_order": "antiferromagnetic"}, "notes_on_the_results": {"notes": ["The spins were started in the crystal's antiferromagnetic order. The reference, gallium, is calculated with no moments allowed, so any shift includes what the moments themselves do."]}, "run_times": {"this_property": ["VASP, r²SCAN ground state with its core levels, 2 runs: 2.0 min (4 atoms, 2,700 k-points) and 2.4 min (8 atoms, 1,156 k-points, spin-polarised) on 16 vCPUs.", "VASP, r²SCAN ΔSCF core-level binding energy from a ground state and a core-hole run, 2 runs: 2.7 min (32 atoms, 36 k-points) and 28 min (72 atoms, 48 k-points, spin-polarised) on 16 vCPUs.", "Together these used 9.5 vCPU-hours.", "Its runs, timed or not, include those on its reference."]}}